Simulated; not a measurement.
{"reaction": "[Si(OH)₄] + C₉H₇NO ⇌ [Si(C₉H₆NO)(OH)₃] + H₂O", "what": "Exchange of hydroxide, oxide or water for C₉H₇NO, to give Si(IV) with 1 × 8-hydroxyquinolinate, at a net charge of 0", "ligand": {"name": "8-hydroxyquinolinate", "as_a_neutral_molecule": "C₉H₇NO", "SMILES_without_its_movable_protons,_and_with_its_donors_numbered": "[O-:1]c1cccc2ccc[n:2]c12"}, "about": "An equilibrium in water at 25 °C and infinite dilution, of the sort that decides what wet etches, cleans and polishes dissolve and keep in solution. A complex here has one central atom, and is given in its lowest form found, with whatever number of bound waters that has. Ions and ligands are crossed to fill series, so many of these species would really precipitate, polymerise or react further, or form too slowly to be seen, and none of that is considered.", "series": ["Exchange of hydroxide, oxide or water for C₉H₇NO, to give M(IV) with 1 × 8-hydroxyquinolinate, at a net charge of 0", "Exchange of hydroxide, oxide or water for L, with a charge of 0, to give Si(IV) with 1 × L, at a net charge of 0", "Exchange of hydroxide, oxide or water for C₉H₇NO, to give Si(IV) with n × 8-hydroxyquinolinate, at a net charge of 0", "Exchange of hydroxide, oxide or water for C₉H₇NO, to give Si(IV) with 1 × 8-hydroxyquinolinate, at a net charge of q"], "method": {"solvent": "There are two models of the water, both inside a continuum. The fuller one gives each solute 12 explicit outer waters, beyond any that are bound to its centre. The other has no outer waters. The continuum has no hydrogen bonds, and hydrates small or highly charged ions too weakly, so without outer waters a reaction that neutralises charge is often too favourable by many powers of ten.", "structures": "The learned potential OrbMol-v2, with a cheap continuum and corrections from DFT, searched the number of bound waters, the donors, the protons' places, the shape and the conformation. The lowest forms were then relaxed in B3LYP-D4 by PySCF, in C-PCM water with SMD's radii, with def2-SVP on H to F, def2-TZVP on heavier atoms (less the main groups' f functions), and diffuse functions on N, chalcogens and halogens. They were ranked by their free energy in ωB97M-V, the main method, less 8 kJ/mol for each bound water, which is our estimate of its gain from outer waters. The lowest was given outer waters, as were any close second and any likely form with one or two more bound waters, which may last only among outer ones. The lowest of those was then taken, by that method and the potential's vibrations, or by DFT's own where those were in doubt. It's used in every method. The model with no outer waters uses the form from which that cluster was begun, which needn't be its own lowest. Except under its clusters, a species is described below as it is with no outer waters.", "outer_waters": "The learned potential searched about 250 arrangements of the outer waters on that form, and B3LYP-D4 relaxed the whole of the likeliest cluster in which the solute keeps its protons and ligands. Its vibrations are from one-sided differences of DFT's forces, less the potential's estimate of their anharmonic error. A solute X has the chemical potential of X(H₂O)₁₂, less that of (H₂O)₁₂ at a twelfth of the liquid's concentration. One minimum so stands for the liquid's many arrangements. Bound waters may come off as it relaxes, which leaves more than 12 outer ones, and those further ones are subtracted at water's own chemical potential. The solute's conformation isn't searched again among the waters, so it may keep an inner hydrogen bond that they would really open. A free ligand, or an ion with only water's ligands, usually has the mean of two or three independent searches. Any CCSD(T) value with outer waters is ωB97M-V's, plus what CCSD(T) changes in the reaction without them, in which each proton is for this counted as H₃O⁺ less H₂O. There is none if a species has another form among the waters.", "free_energies": "All methods share the terms for nuclear motion: a rigid rotor with B3LYP-D4's unscaled harmonic vibrations, from differences of its forces, with Grimme's free-rotor entropy for modes under about 100 cm⁻¹. Small imaginary wavenumbers, which waters' nearly free turns often give, count as real. The terms include the spin's multiplicity and the symmetry number, which for a complex and its clusters is that of its donors on the nearest ideal polyhedron, halved if it's chiral and its ligand isn't. A linear complex has the whole molecule's, if that is larger. Other forms, conformers and orbital degeneracy aren't counted. Solutes are at 1 mol/L, and water is the pure liquid.", "energies": "Final energies are single points by PySCF, in the def2-TZVPD basis with density fitting, in SMD's continuum of water at 25 °C, with SMD18's radii for Br and I and at least 2 Å for each metal. Elements past Kr have def2's scalar-relativistic core potentials, and there is no other relativity, no spin–orbit coupling and no counterpoise correction. The second continuum is C-PCM, with 1.2 times the van der Waals radii (1.32 Å for H, and at least 2.4 Å for metals) and no surface tensions. The values in a vacuum are on the same structures. There most ions with two or more negative charges don't bind their last electrons, which only the basis holds in. CCSD(T) is a composite estimate of its basis limit in a vacuum, with ωB97M-V's solvation energy added: Hartree–Fock in quadruple zeta, MP2's correlation extrapolated from triple and quadruple zeta (both by PySCF), and Psi4's DLPNO-CCSD(T) less its local MP2 in triple zeta, with its normal cut-offs, but for a tight one on pairs and looser ones on triples. The bases are jun-cc-pV(n+d)Z for H, B to F and Al to Cl, cc-pwCVnZ for the d block, and aug-cc-pwCVnZ less its highest diffuse shell for the heavier p block, with core potentials from Cu on. The d block's outer cores and the heavier p block's d shells are correlated, and other cores are frozen. On 14 small reactions of ours, the local approximation was 0.014 eV (0.6% of their mean size) from canonical CCSD(T) on average, and at most 0.04 eV (3%), and bound every complex a little too weakly.", "water": "With outer waters, a water molecule's chemical potential is the step from (H₂O)₁₂ to (H₂O)₁₃, by the means of about 16 searches of each. Without them, it's that of one molecule in the continuum, at 55.34 mol/L.", "properties": "Charges, spins and Wiberg's bond orders are of ωB97M-V's orbitals in SMD, in intrinsic atomic orbitals that are built on the free atoms' Hartree–Fock orbitals. The frontier levels are that calculation's too, where the lowest empty one is often a diffuse state, and the dipole is about the centre of mass.", "tests": "Of 464 species that were searched again with twice the starts, 13 came out over 14 kJ/mol lower with outer waters, which is 2.5 powers of ten in a constant, and 13 as much higher. The largest fall was 25 kJ/mol. Of 925 searches of outer waters on ions that had several, 1 ended over 25 kJ/mol above their middle one, or the lower of two. Such a stray is left out, but wouldn't be noticed in a complex with a ligand, which nearly always has only one. In 189 reactions with no outer waters, ωB97M-V/def2-QZVPPD was 2.9 kJ/mol from the main method on average (4.2% of their free energies' mean size). In 189 reactions with no outer waters, ωB97M-V by Psi4 was 0.9 kJ/mol from the main method on average (1.3% of their free energies' mean size).", "runs": "The runs below include those on rival forms, whose warnings needn't apply to the forms that are used."}, "results": [{"model": "with 12 outer waters", "equation": "[Si(OH)₄] + C₉H₇NO ⇌ [Si(C₉H₆NO)(OH)₃] + H₂O", "known_error": "We found too few measured constants of this sort to check it. As a rough guide, this is the check of our binding constants. Against 553 binding constants that were measured, or follow from measured constants, ωB97M-V's values with 12 outer waters were 2.5 powers of ten off on average (50% of their mean size), with a mean error of +1.8.", "scatter": "Independent searches of one solute's outer waters scatter by about 6 kJ/mol, which here is a standard deviation of about 1.3 in the value.", "log₁₀ K of exchange": {"ωB97M-V": -2.2, "PBE0-D3(BJ)": -3.4, "r²SCAN-D4": -3.2, "CCSD(T)": -2.1}, "agreement": "The 4 methods agree in sign, and span 1.3, or 59% of ωB97M-V's value. They share the structures and the model of the water, whose errors aren't in that spread."}, {"model": "with no outer waters", "equation": "[Si(OH)₄] + C₉H₇NO ⇌ [Si(C₉H₆NO)(OH)₃] + H₂O", "known_error": "We found too few measured constants of this sort to check it. As a rough guide, this is the check of our binding constants. Against 553 binding constants that were measured, or follow from measured constants, ωB97M-V's values with no outer waters were 9.3 powers of ten off on average (185% of their mean size), with a mean error of +9.3.", "log₁₀ K of exchange": {"ωB97M-V": -3.4, "PBE0-D3(BJ)": -3.3, "r²SCAN-D4": -3.5, "LC-ωPBE-D3(BJ)": -2.4, "CCSD(T)": -3.3}, "agreement": "The 5 methods agree in sign, and span 1.1, or 32% of ωB97M-V's value. They share the structures and the model of the water, whose errors aren't in that spread.", "in_another_continuum": {"ωB97M-V in C-PCM": -3.6}}], "free_energy's_parts_kJ_per_mol": {"ωB97M-V energy in a vacuum": 1.6, "ωB97M-V SMD solvation": -4.3, "B3LYP-D4 nuclear motion, with spin and symmetry": 21.8, "total with no outer waters": 19.2, "ωB97M-V change to the model with outer waters": -6.9, "total with 12 outer waters": 12.3}, "species": [{"species": "[Si(OH)₄]", "spin": "singlet", "coordination_number": 4, "shape": "tetrahedral", "bonds_to_the_centre": [{"donor": "OH", "B3LYP-D4_lengths_Å": [1.635, 1.635, 1.635, 1.635], "ωB97M-V_bond_orders": [0.75, 0.75, 0.75, 0.75]}], "ωB97M-V_charges_e": {"Si": 1.97, "OH, on average": -0.49}, "most_positive_proton": {"on": "O", "ωB97M-V_charge_e": 0.426, "B3LYP-D4_bond_length_Å": 0.969}, "ωB97M-V_levels_eV": {"highest filled": -11.396, "lowest empty": 0.559}, "ωB97M-V_dipole_D": 0.03, "ωB97M-V_SMD_solvation_energy_kJ_per_mol": -68.9, "CCSD_T1_diagnostic": 0.011, "B3LYP-D4_zero_point_energy_kJ_per_mol": 148.4, "B3LYP-D4_symmetric_stretch_of_the_bonds_to_the_centre_cm⁻¹": 768, "symmetry_number": 12, "searched": {"relaxations by the learned potential": 264, "constitutions ranked by DFT": 4, "forms that DFT began to relax": 3}, "its_clusters_with_outer_waters": [{"hydrogen_bonds_given_to_the_outer_waters": 4, "hydrogen_bonds_taken_from_them": 5, "ωB97M-V_charge_on_them_e": 0.13, "B3LYP-D4_bonds_to_the_centre_Å": {"OH": [1.63, 1.635, 1.639, 1.642]}, "ωB97M-V_chemical_potential_less_that_with_no_outer_waters_kJ_per_mol": 4.4}, {"hydrogen_bonds_given_to_the_outer_waters": 4, "hydrogen_bonds_taken_from_them": 4, "ωB97M-V_charge_on_them_e": 0.17, "B3LYP-D4_bonds_to_the_centre_Å": {"OH": [1.634, 1.635, 1.635, 1.64]}, "ωB97M-V_chemical_potential_less_that_with_no_outer_waters_kJ_per_mol": -0.4}, {"hydrogen_bonds_given_to_the_outer_waters": 4, "hydrogen_bonds_taken_from_them": 4, "ωB97M-V_charge_on_them_e": 0.17, "B3LYP-D4_bonds_to_the_centre_Å": {"OH": [1.622, 1.634, 1.637, 1.65]}, "ωB97M-V_chemical_potential_less_that_with_no_outer_waters_kJ_per_mol": -0.3}]}, {"species": "C₉H₇NO", "spin": "singlet", "the_ligands'_movable_protons_are_on": {"phenolic O": 1}, "most_positive_proton": {"on": "O", "ωB97M-V_charge_e": 0.407, "B3LYP-D4_bond_length_Å": 0.98}, "ωB97M-V_most_negative_donor's_charge_e": -0.56, "ωB97M-V_levels_eV": {"highest filled": -8.234, "lowest empty": 0.318}, "ωB97M-V_dipole_D": 4.21, "ωB97M-V_SMD_solvation_energy_kJ_per_mol": -22.0, "CCSD_T1_diagnostic": 0.0117, "B3LYP-D4_zero_point_energy_kJ_per_mol": 367.7, "symmetry_number": 1, "searched": {"relaxations by the learned potential": 132, "constitutions ranked by DFT": 2, "forms that DFT began to relax": 4}, "its_clusters_with_outer_waters": [{"hydrogen_bonds_given_to_the_outer_waters": 1, "hydrogen_bonds_taken_from_them": 3, "ωB97M-V_charge_on_them_e": -0.1, "ωB97M-V_chemical_potential_less_that_with_no_outer_waters_kJ_per_mol": 27.9}, {"hydrogen_bonds_given_to_the_outer_waters": 1, "hydrogen_bonds_taken_from_them": 4, "ωB97M-V_charge_on_them_e": -0.1, "ωB97M-V_chemical_potential_less_that_with_no_outer_waters_kJ_per_mol": 25.1}, {"hydrogen_bonds_given_to_the_outer_waters": 1, "hydrogen_bonds_taken_from_them": 3, "ωB97M-V_charge_on_them_e": -0.1, "ωB97M-V_chemical_potential_less_that_with_no_outer_waters_kJ_per_mol": 20.0}]}, {"species": "[Si(C₉H₆NO)(OH)₃]", "spin": "singlet", "coordination_number": 5, "shape": "trigonal bipyramidal", "opposite_each_other": ["OH and ring N of C₉H₆NO"], "bonds_to_the_centre": [{"donor": "phenolic O of C₉H₆NO", "B3LYP-D4_lengths_Å": [1.728], "ωB97M-V_bond_orders": [0.59]}, {"donor": "ring N of C₉H₆NO", "B3LYP-D4_lengths_Å": [2.021], "ωB97M-V_bond_orders": [0.38]}, {"donor": "OH", "B3LYP-D4_lengths_Å": [1.666, 1.67, 1.706], "ωB97M-V_bond_orders": [0.71, 0.71, 0.65]}], "ωB97M-V_charges_e": {"Si": 1.86, "C₉H₆NO": -0.29, "OH, on average": -0.52}, "most_positive_proton": {"on": "O", "ωB97M-V_charge_e": 0.411, "B3LYP-D4_bond_length_Å": 0.969}, "ωB97M-V_levels_eV": {"highest filled": -8.469, "lowest empty": -0.131}, "ωB97M-V_dipole_D": 6.18, "ωB97M-V_SMD_solvation_energy_kJ_per_mol": -64.4, "CCSD_T1_diagnostic": 0.0122, "B3LYP-D4_zero_point_energy_kJ_per_mol": 460.7, "symmetry_number": 1, "searched": {"relaxations by the learned potential": 176, "constitutions ranked by DFT": 14, "forms that DFT began to relax": 9}, "other_forms": [{"form": "[Si(C₉H₆NO)(OH)₃]", "spin": "singlet", "shape": "tetrahedral", "donors": {"phenolic O of C₉H₆NO": 1, "OH": 3}, "free_energy_above_it_with_no_outer_waters_kJ_per_mol": {"ωB97M-V": -0.8, "PBE0-D3(BJ)": 0.1, "r²SCAN-D4": 0.9, "LC-ωPBE-D3(BJ)": 2.9}}], "B3LYP-D4_harmonic_wavenumbers_cm⁻¹": "60 98 152 174 179 208 249 290 304 322 354 385 424 428 445 454 471 499 526 569 617 618 657 659 716 764 779 811 812 825 847 868 881 927 931 937 953 983 1016 1032 1052 1072 1125 1145 1181 1250 1259 1294 1377 1414 1445 1475 1509 1550 1642 1657 1680 3190 3200 3205 3212 3217 3227 3799 3801 3824", "B3LYP-D4_atoms_Å": "Si 0.000 0.000 0.000; O -1.391 -0.983 -0.289; C -1.272 -2.105 -1.030; C -2.283 -2.976 -1.376; C -1.962 -4.117 -2.164; C -0.675 -4.387 -2.597; C 0.381 -3.500 -2.249; C 1.750 -3.621 -2.602; C 2.655 -2.661 -2.177; C 2.216 -1.568 -1.398; N 0.942 -1.441 -1.059; C 0.047 -2.371 -1.466; H -3.309 -2.794 -1.051; H -2.771 -4.801 -2.433; H -0.458 -5.270 -3.201; H 2.080 -4.469 -3.206; H 3.712 -2.734 -2.436; H 2.908 -0.798 -1.054; O 1.071 -0.377 1.219; O -0.882 1.115 0.943; O 0.464 1.021 -1.238; H 0.914 0.120 2.036; H -1.726 1.409 0.571; H 0.192 1.940 -1.102", "forms_compared_with_outer_waters": {"about": "Each is from its own search, and as DFT left it. Their free energies are by ωB97M-V and the learned potential's vibrations, and are unsure by about 10 kJ/mol. ", "forms": [{"form": "[Si(C₉H₆NO)(OH)₃]", "spin": "singlet", "shape": "trigonal bipyramidal", "donors": {"phenolic O of C₉H₆NO": 1, "ring N of C₉H₆NO": 1, "OH": 3}, "free_energy_kJ_per_mol": 0}, {"form": "[Si(C₉H₆NO)(OH)₃]", "spin": "singlet", "shape": "tetrahedral", "donors": {"phenolic O of C₉H₆NO": 1, "OH": 3}, "free_energy_kJ_per_mol": 8}]}, "its_clusters_with_outer_waters": [{"hydrogen_bonds_given_to_the_outer_waters": 3, "hydrogen_bonds_taken_from_them": 4, "ωB97M-V_charge_on_them_e": -0.05, "B3LYP-D4_bonds_to_the_centre_Å": {"phenolic O of C₉H₆NO": [1.728], "ring N of C₉H₆NO": [2.025], "OH": [1.655, 1.662, 1.718]}, "ωB97M-V_chemical_potential_less_that_with_no_outer_waters_kJ_per_mol": 9.7}], "the_first_cluster's_B3LYP-D4_atoms_Å": "Si 0.000 0.000 0.000; O -1.232 -1.165 -0.328; C -0.918 -2.318 -0.953; C -1.787 -3.329 -1.305; C -1.264 -4.483 -1.955; C 0.081 -4.631 -2.246; C 0.992 -3.598 -1.890; C 2.394 -3.581 -2.104; C 3.139 -2.491 -1.686; C 2.504 -1.400 -1.052; N 1.195 -1.397 -0.850; C 0.457 -2.457 -1.250; H -2.853 -3.248 -1.087; H -1.961 -5.279 -2.229; H 0.453 -5.528 -2.744; H 2.877 -4.430 -2.594; H 4.218 -2.457 -1.836; H 3.068 -0.531 -0.710; O 0.982 -0.138 1.325; O -1.138 1.038 0.760; O 0.438 0.996 -1.256; H 0.891 0.503 2.079; H -1.921 1.285 0.205; H 0.201 1.954 -1.159; O -2.430 4.114 -1.827; H -2.455 4.137 -2.796; H -1.471 4.036 -1.594; O -3.265 1.728 -0.787; H -4.069 1.882 -0.270; H -3.037 2.607 -1.184; O 1.156 1.516 3.450; H 0.369 1.501 4.049; H 1.868 1.007 3.904; O -1.204 1.574 4.877; H -1.668 0.962 4.257; H -1.488 2.471 4.586; O 2.455 4.109 -2.362; H 2.563 3.157 -2.614; H 3.242 4.324 -1.839; O 3.179 -0.098 4.444; H 3.084 -0.801 3.754; H 2.951 -0.533 5.279; O -0.131 3.346 1.738; H 0.584 2.985 2.299; H -0.568 2.519 1.402; O 2.528 1.423 -2.951; H 2.234 1.223 -3.852; H 1.778 1.149 -2.367; O -2.284 -0.099 2.967; H -3.244 -0.045 2.847; H -1.899 0.311 2.150; O 2.815 -1.847 2.341; H 2.121 -1.299 1.894; H 2.366 -2.669 2.588; O 0.119 3.690 -0.998; H 0.211 3.757 -0.021; H 0.981 3.954 -1.403; O -1.893 4.046 3.737; H -1.563 4.836 4.191; H -1.263 3.897 2.990"}], "run_times": ["a search by a learned potential (OrbMol-v2, with a cheap continuum), with single points by B3LYP-D4 in C-PCM water in PySCF, 3 runs (3 to 18 atoms): 18 to 167 s each on 8 vCPUs (AMD EPYC, Intel Xeon).", "relaxation of the likeliest forms by B3LYP-D4 in C-PCM water, in PySCF, 2 runs (3 to 9 atoms): 17 to 66 s each on 4 vCPUs (AMD EPYC).", "a search by a learned potential (OrbMol-v2, with a cheap continuum), with single points and forces by B3LYP-D4 in C-PCM water in PySCF, 2 runs (15 to 30 atoms): 92 to 1,127 s each on 8 vCPUs (AMD EPYC).", "vibrations by B3LYP-D4 in C-PCM water, in PySCF, 2 runs (3 to 9 atoms): 5 to 109 s each on 4 vCPUs (AMD EPYC).", "def2-TZVPD single points in PySCF, in four functionals in SMD water, and in ωB97M-V also in C-PCM and a vacuum, 6 runs (3 to 18 atoms): 11 to 536 s each on 4 vCPUs (AMD EPYC).", "a search for forms with more bound waters by a learned potential (OrbMol-v2, with a cheap continuum), with single points by B3LYP-D4 in C-PCM water in PySCF, 2 runs (15 to 30 atoms): 43 to 246 s each on 8 vCPUs (AMD EPYC).", "a search of outer waters by a learned potential (OrbMol-v2, with a cheap continuum), 8 runs (45 to 60 atoms): 643 to 1,879 s each on 32 vCPUs (AMD EPYC, Intel Xeon).", "relaxation with outer waters by B3LYP-D4 in C-PCM water, in PySCF, 8 runs (45 to 60 atoms): 370 to 909 s each on 16 vCPUs (AMD EPYC).", "vibrations with outer waters by B3LYP-D4 in C-PCM water, in PySCF, 12 runs (45 to 60 atoms): 1,275 to 2,403 s each on 32 vCPUs (AMD EPYC, Intel Xeon).", "def2-TZVPD single points in PySCF, in three functionals in SMD water, 3 runs (45 atoms): 548 to 711 s each on 16 vCPUs (AMD EPYC, Intel Xeon).", "relaxation of the likeliest forms by B3LYP-D4 in C-PCM water, in PySCF, 2 runs (18 to 27 atoms): 138 to 846 s each on 8 vCPUs (AMD EPYC).", "vibrations by B3LYP-D4 in C-PCM water, in PySCF, 3 runs (18 to 24 atoms): 266 to 678 s each on 16 vCPUs (AMD EPYC).", "def2-TZVPD single points in PySCF, in three functionals in SMD water, 5 runs (54 to 60 atoms): 693 to 1,315 s each on 32 vCPUs (AMD EPYC).", "def2-TZVPD single points in PySCF, in four functionals in SMD water, and in ωB97M-V also in C-PCM and a vacuum, 4 runs (24 to 27 atoms): 616 to 856 s each on 8 vCPUs (AMD EPYC, Intel Xeon)."]}